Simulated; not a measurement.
{"formula": "MgInAlTe4", "space_group": "I-4", "property": "point defect", "of": {"defect": "F on Te's site"}, "method": {"name": "HSE06 supercell at one k-point, with the atoms held where r²SCAN+rVV10 left them after a search in PBEsol, and corrected for its size", "program": "VASP 6.6.1, with our DFT code for the band gap and the permittivities, and pydefect 0.10.1 for the correction"}, "notes": ["Charges from +1 to −1 were calculated, in a supercell of 56 atoms whose images lie 12.4 Å apart. There, at one mean-value k-point, away from Γ, VASP relaxed eleven defect structures with PBEsol, and then, with r²SCAN+rVV10, the best at each charge that the defect held. A relaxation stops, often at its first step in the second functional, once it is predicted to gain under 4 meV more in the first or 8 meV in the second, and that gain is counted. One that runs out of steps may have up to 50 meV left. The size correction (after Kumagai and Oba) uses a static permittivity of 9.2 to 10.1 by axis.", "Only the nearest neighbours are listed, so longer bonds may be left out.", "The remaining notes are on the crystal's structure and ground state.", "The gap in r²SCAN+rVV10 is typically 20 to 30% too narrow, by our tests.", "With spin–orbit coupling a gap in r²SCAN+rVV10 is usually too narrow, so it needn't be nearer the real one than the gap without."], "structure": {"cell": {"a": 6.198, "c": 12.212}, "sites": [["Mg", "2a", 0, 0, 0], ["In", "2c", 0, 0.5, 0.25], ["Al", "2b", 0, 0, 0.5], ["Te", "8g", 0.2144, 0.2608, 0.6303]], "relaxed_in": "r²SCAN+rVV10", "starting_structure": "a calculated one, made by putting other elements into a structure from the Materials Project or the Crystallography Open Database and relaxing it with the learned potential PET-OMat"}, "values": {"host_band_gap_eV": 2.18, "stable_charges": [1, -1], "further_charges_may_be_stable": true, "transition_levels": [{"charges": "+1/-1", "above_valence_band_eV": 1.15, "below_conduction_band_eV": 1.03}]}, "ground_state": {"method": "r²SCAN+rVV10", "program": "our DFT code", "energy_above_hull_meV_per_atom": 0, "magnetic_order": "none"}, "notes_on_the_results": {"notes": ["VASP then ran HSE06 on three of the defect's structures and on the perfect cell, with the atoms held. Those are the states that were stable in r²SCAN or might become so, and the hybrid hasn't tested any other charge. The valence-band top is the perfect cell's highest level, moved by r²SCAN's step from its k-point to the true top, and the gap of 2.2 eV is HSE06's by our DFT code. These values leave out spin–orbit coupling, which narrows the ground state's gap by 0.24 eV.", "As the Fermi level rises through the gap, the defect's charge goes from +1 to −1. (+1/−1) lies 1.15 eV above the valence-band top and 1.03 eV below the conduction-band bottom. It takes more than one electron at once, but there the charge 0 lies 0.08 eV higher, so near that a negative U isn't shown.", "Counting from the valence-band top, the study from r²SCAN+rVV10's energies, in the same gap, has (+1/−1) at 1.05 eV.", "At a charge of +1, it has 1 Al at 1.80 Å and 1 Mg at 2.02 Å, where Te had 1 Al at 2.63 Å, 1 Mg at 2.80 Å and 1 In at 2.81 Å (of which 1 In is now 4.18 Å away), and lies 1.2 Å off the site, and one In atom has moved 0.8 Å away from the defect's site. At a charge of −1, it has 1 Al at 1.75 Å and 1 Mg at 2.00 Å, where Te had 1 Al at 2.63 Å, 1 Mg at 2.80 Å and 1 In at 2.81 Å (of which 1 In is now 3.25 Å away), and lies 1.4 Å off the site, and one Mg atom has moved 0.9 Å towards the defect's site."], "on_the_method": {"known_error": "Twenty donors' levels were 0.13 eV from measured ones on average, but the eight deeper than 0.1 eV were 0.3 off and the worst 1.2."}}, "run_times": {"this_property": ["Our DFT code, r²SCAN single point, 2 runs (7 atoms): 9 s (36 k-points) and 17 s (200 k-points) on 4 vCPUs (AMD EPYC).", "Our DFT code, r²SCAN single point with band energies, 2 runs (7 atoms, 36 k-points): 12 s (bands at 27 k-points) and 20 s (bands at 62 k-points) on 4 vCPUs (AMD EPYC).", "Our DFT code, HSE06 single point with band energies (7 atoms, 4×4×4 k-mesh, bands at 2 k-points): 43 s on 16 vCPUs (AMD EPYC).", "Our DFT code, r²SCAN single point with band energies (7 atoms, 75 k-points, bands at 4 k-points): 11 s on 4 vCPUs (Intel Xeon 6975P-C).", "Our DFT code, r²SCAN DFPT Γ-point phonons, permittivity and Born charges with their ground state (7 atoms, 75 k-points, 7×7×7 k-mesh for the density and further k-points of its own for the field's response): 2.9 min on 4 vCPUs (AMD EPYC).", "pydefect, finite-size charge corrections, 12 runs: 2 to 3 s each on 4 vCPUs (AMD EPYC), summing to 35 s.", "Its runs, timed or not, include those on the perfect crystal, and the semilocal search for the defect's structures."]}}